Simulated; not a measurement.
{"formula": "Ca2PdPtZn", "space_group": "Imm2", "property": "electric field gradients and quadrupole couplings", "method": {"name": "r²SCAN", "program": "our DFT code", "known_error": "These runs use's own PAW data, which differ from the ground state's."}, "notes": ["The gradients are for atoms at rest. Vzz is the tensor's principal value of largest size. A coupling is the size of eQVzz/h, for the isotope's tabulated quadrupole moment Q (Stone, IAEA, INDC(NDS)-0833, 2021).", "Spin–orbit coupling is left out, which can move the gradients at and beside Pt. In our tests it moved some heavy elements' by next to nothing, and Bi's in Bi₂Se₃ by over half.", "We haven't compared a gradient at Pt with measurement, so the known error doesn't cover it."], "caution": "Some of these results are doubtful; see the notes after them.", "values": {"sites": {"Ca": {"Vzz_1e21_V_per_m2": -2.44, "asymmetry": 0.81, "isotope": "43Ca", "quadrupole_coupling_size_MHz": 2.41, "highest_NQR_line_MHz": 0.48}, "Pd": {"Vzz_1e21_V_per_m2": -14.4, "asymmetry": 0.72, "isotope": "105Pd", "quadrupole_coupling_size_MHz": 229, "highest_NQR_line_MHz": 63.5}, "Pt": {"Vzz_1e21_V_per_m2": -31.0, "asymmetry": 0.87, "Vzz_axis": "along c (towards a neighbouring Pd)"}, "Zn": {"Vzz_1e21_V_per_m2": 8.96, "asymmetry": 0.63, "isotope": "67Zn", "quadrupole_coupling_size_MHz": 26.4, "highest_NQR_line_MHz": 7.44}}}, "structure": {"cell": {"a": 4.23, "b": 8.703, "c": 5.708}, "sites": [["Ca", "4d", 0, 0.3021, 0], ["Pd", "2a", 0, 0, 0.2549], ["Pt", "2a", 0, 0, 0.7405], ["Zn", "2b", 0, 0.5, 0.4944]], "relaxed_in": "r²SCAN", "starting_structure": "a calculated one from the Open Quantum Materials Database"}, "ground_state": {"method": "r²SCAN", "program": "our DFT code", "energy_above_hull_meV_per_atom": 0, "magnetic_order": "none"}, "notes_on_the_results": {"notes": ["By Löwdin's projections in our DFT code, Pt's d orbitals hold 9.24 electrons, and dxy + dx²−y² − (dxz + dyz)/2 − dz² is +0.07, with z along the axis of Vzz. These counts move charge from anions to cations, so they compare only between sites with like neighbours, and to about 0.03 electron. A positive imbalance makes Vzz more positive, but uneven p orbitals, which aren't counted, often outweigh it.", "The gradient at Pd and Pt is what is left of large parts that cancel. In our repeats of gradients over 0.3 × 10²¹ V/m² that passed our other checks, our DFT code's and VASP's sizes differed by over a quarter at 3 of 36 sites of Pd.", "At Ca, Pd and Zn, a coarser mesh of k-points may change the gradient by up to a quarter, or by 0.04 × 10²¹ V/m² where it is small.", "Where the asymmetry is near 1, Vzz's sign and axis say little."]}, "run_times": {"this_property": ["Our DFT code, r²SCAN single point with electric field gradients (5 atoms, 4,000 k-points): 76 s on 4 vCPUs (Intel Xeon).", "Our DFT code, r²SCAN single point with electric field gradients on a coarser k-mesh as a check (5 atoms, 1,944 k-points): 59 s on 4 vCPUs (Intel Xeon).", "Our DFT code, r²SCAN single point (5 atoms, 864 k-points): 28 s on 4 vCPUs (AMD EPYC).", "Together these used 11 vCPU-minutes."]}}